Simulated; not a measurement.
{"formula": "La2Pd4AsP3", "space_group": "P-4m2", "property": "relaxed structure and formation energy", "method": {"name": "r²SCAN", "program": "dft", "known_error": "On compounds other than oxides and halides in our tests, it missed measured formation enthalpies by 0.06 eV per atom and volumes by 1.6% on average. Its competing phases and elements may have used any of our builds. Put on one zero, their energies agreed within 0.13 meV per atom in nine of ten, but about one magnetic run in fifty ended in another state."}, "notes": ["A learned potential took the relaxation's first steps, and DFT finished it. No distortion of lower symmetry was looked for, except any that an order of spins or orbitals brings, so the crystal may be unstable against one.", "The hull is built from a list of measured and predicted phases of these elements, in the same method. Most of those were relaxed by a learned potential and then loosely by DFT, which in a few left the potential's cell as it was.", "In our tests the cohesive energies of 22 transition metals missed by 0.4 eV per atom on average, and a compound carries its elements' errors in proportion.", "The states at the Fermi level are averaged over about 0.1 eV.", "A label such as Pd1 counts that element's sites, in the structure's order.", "Our list of phases has no other structure of this formula, so none was compared."], "structure": {"cell": {"a": 4.373, "c": 9.639}, "sites": [["La", "2g", 0, 0.5, 0.2497], ["Pd", "1a", 0, 0, 0], ["Pd", "1b", 0.5, 0.5, 0], ["Pd", "2g", 0, 0.5, 0.6205], ["As", "1c", 0.5, 0.5, 0.5], ["P", "1d", 0, 0, 0.5], ["P", "2g", 0, 0.5, 0.87]], "relaxed_in": "r²SCAN", "before_relaxation": {"source": "a calculated one from the Alexandria database", "space_group": "P-4m2", "cell": {"a": 4.376, "c": 9.711}, "sites": [["La", "2g", 0, 0.5, 0.2496], ["Pd", "1a", 0, 0, 0], ["Pd", "1b", 0.5, 0.5, 0], ["Pd", "2g", 0, 0.5, 0.6221], ["As", "1c", 0.5, 0.5, 0.5], ["P", "1d", 0, 0, 0.5], ["P", "2g", 0, 0.5, 0.8701]]}}, "values": {"formation_energy_eV_per_atom": -1.045, "energy_above_hull_meV_per_atom": 45, "cohesive_energy_eV_per_atom": 4.77, "band_gap_eV": 0.0, "states_at_fermi_level_per_eV_per_atom": 0.29, "unenhanced_sommerfeld_coefficient_mJ_per_K2_per_mol_of_atoms": 0.69, "density_g_per_cm3": 7.85, "volume_Å3_per_atom": 18.43, "magnetic_order": "none", "dimensions_of_bonding": 3, "is_polar": false, "nearest_neighbours_Å": {"Pd–P": 2.4, "Pd–As": 2.48, "La–Pd": 3.25}, "neighbours": {"La": "8 Pd (4 at 3.25 and 4 at 3.34 Å), 2 As at 3.26 Å and 6 P (2 at 3.26 and 4 at 3.30 Å) [1 more P at 3.66 Å]", "Pd1 and Pd2": "4 P at 2.52 Å, 4 Pd at 3.09 Å and 4 La at 3.25 Å [PdP₄ tetrahedron, angles 104 to 120°]", "Pd3": "3 P (1 at 2.40 and 2 at 2.48 Å), 2 As at 2.48 Å and 4 La at 3.34 Å [distorted PdP₃As₂ square pyramid]", "As": "4 Pd at 2.48 Å and 4 La at 3.26 Å", "P1": "4 Pd at 2.48 Å and 4 La at 3.26 Å", "P2": "5 Pd (1 at 2.40 and 4 at 2.52 Å) and 4 La at 3.30 Å"}, "lowest_mixture_of_other_formulas": [{"formula": "La2Pd4P3", "space_group": "I-4m2", "share_of_atoms": 0.771, "formation_energy_eV_per_atom": -1.188, "structure_is_by_analogy": true}, {"formula": "PdAs2", "space_group": "Pa-3", "share_of_atoms": 0.107, "formation_energy_eV_per_atom": -0.345, "structure_is_from": "the Materials Project"}, {"formula": "PdP2", "space_group": "C2/c", "share_of_atoms": 0.064, "formation_energy_eV_per_atom": -0.497, "structure_is_from": "the Materials Project"}, {"formula": "LaAs", "space_group": "Fm-3m", "share_of_atoms": 0.057, "formation_energy_eV_per_atom": -1.838, "structure_is_from": "the Materials Project"}], "energy_above_that_mixture_meV_per_atom": 45}, "notes_on_the_results": {"notes": ["Through its 2 As and 6 P, La shares faces with 4 La and 5 Pd, edges with 4 La and 4 Pd, and corners with 4 La and 12 Pd. Through their 4 P, Pd1 and Pd2 each share edges with 4 La and 4 Pd, and corners with 8 La and 8 Pd (Pd–P–Pd 120°). Through its 2 As and 3 P, Pd3 shares faces with 5 La, edges with 4 Pd, and corners with 4 La and 8 Pd (Pd–P/As–Pd 120 to 124°).", "The formation energy is relative to double hcp La, fcc Pd (ferromagnetic in r²SCAN, unlike the real metal; the moments lower that metal by about 10 meV per Pd atom), black As (not its usual form) and black P (measured enthalpies usually start from red P or else from white P, which lies higher).", "No lower state came from starting with parallel spins.", "Its electrons could fill whole bands, but these overlap the next by at least 1.84 eV."]}, "run_times": {"relaxation_and_ground_state": ["The learned potential PET-MAD, first guess at the structure, which DFT may not use (10 atoms): 10 s on 4 vCPUs (Intel Xeon).", "r²SCAN single point, 5 runs (10 atoms): from 13 s (192 k-points, light settings) to 26 s (192 k-points, spin-polarised, light settings) on 4 vCPUs (AMD EPYC), summing to 1.7 min.", "r²SCAN relaxation (10 atoms, 196 k-points, 4 steps): 24 s on 4 vCPUs (AMD EPYC).", "r²SCAN relaxation (10 atoms, 486 k-points, 4 steps): 17 s on 16 vCPUs (AMD EPYC).", "r²SCAN single point with band energies (10 atoms, 256 k-points, bands at 126 k-points): 17 s on 16 vCPUs (AMD EPYC).", "Together these used 18 vCPU-minutes."]}}